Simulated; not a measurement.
{"formula": "Ba3Zn2In2Ge4", "space_group": "P-3m1", "property": "relaxed structure and formation energy", "method": {"name": "r²SCAN", "program": "dft", "known_error": "On alloys and other crystals with few anions or none in our tests, it missed measured formation enthalpies by 0.05 eV per atom and volumes by 1.5% on average. Its competing phases and elements may have used any of our builds. Put on one zero, their energies agreed within 0.13 meV per atom in nine of ten, but about one magnetic run in fifty ended in another state."}, "notes": ["A learned potential took the relaxation's first steps, and DFT finished it. No distortion of lower symmetry was looked for, except any that an order of spins or orbitals brings, so the crystal may be unstable against one.", "The hull is built from a list of measured and predicted phases of these elements, in the same method. Most of those were relaxed by a learned potential and then loosely by DFT, which in a few left the potential's cell as it was.", "The states at the Fermi level are averaged over about 0.1 eV.", "A label such as Ba1 counts that element's sites, in the structure's order.", "Our list of phases has no other structure of this formula, so none was compared."], "values": {"formation_energy_eV_per_atom": -0.526, "energy_above_hull_meV_per_atom": 32, "cohesive_energy_eV_per_atom": 3.2, "band_gap_eV": 0.0, "states_at_fermi_level_per_eV_per_atom": 0.08, "unenhanced_sommerfeld_coefficient_mJ_per_K2_per_mol_of_atoms": 0.18, "density_g_per_cm3": 5.72, "volume_Å3_per_atom": 28.04, "magnetic_order": "none", "dimensions_of_bonding": 3, "is_polar": false, "nearest_neighbours_Å": {"Zn–Ge": 2.6, "In–Ge": 2.72, "Ba–Ge": 3.35}, "neighbours": {"Ba1": "6 Ge at 3.54 Å and 6 Zn at 3.55 Å", "Ba2": "6 Ge (3 at 3.35 and 3 at 3.54 Å), 3 Zn at 3.53 Å and 3 In at 3.92 Å", "Zn": "3 Ge at 2.60 Å and 6 Ba (3 at 3.53 and 3 at 3.55 Å)", "In": "4 Ge (3 at 2.72 and 1 at 2.92 Å), 3 In at 3.34 Å and 3 Ba at 3.92 Å", "Ge1": "4 In (3 at 2.72 and 1 at 2.92 Å) and 3 Ba at 3.35 Å", "Ge2": "3 Zn at 2.60 Å and 6 Ba at 3.54 Å"}, "lowest_mixture_of_other_formulas": [{"formula": "Ba3Zn2Ge4", "space_group": "C2/m", "share_of_atoms": 0.409, "formation_energy_eV_per_atom": -0.62, "structure_is_from": "Alexandria"}, {"formula": "BaIn4", "space_group": "I4/mmm", "share_of_atoms": 0.227, "formation_energy_eV_per_atom": -0.513, "structure_is_from": "the Materials Project"}, {"formula": "BaZn2Ge2", "space_group": "I4/mmm", "share_of_atoms": 0.227, "formation_energy_eV_per_atom": -0.446, "structure_is_from": "the Materials Project"}, {"formula": "BaGe2", "space_group": "Pnma", "share_of_atoms": 0.136, "formation_energy_eV_per_atom": -0.631, "structure_is_from": "the Materials Project"}], "energy_above_that_mixture_meV_per_atom": 32}, "structure": {"cell": {"a": 4.495, "c": 17.621}, "sites": [["Ba", "1a", 0, 0, 0], ["Ba", "2c", 0, 0, 0.2736], ["Zn", "2d", "1/3", "2/3", 0.1378], ["In", "2d", "1/3", "2/3", 0.5597], ["Ge", "2d", "1/3", "2/3", 0.3938], ["Ge", "2d", "1/3", "2/3", 0.8634]], "relaxed_in": "r²SCAN", "before_relaxation": {"source": "a calculated one from the Alexandria database", "space_group": "P-3m1", "cell": {"a": 4.547, "c": 17.628}, "sites": [["Ba", "1a", 0, 0, 0], ["Ba", "2c", 0, 0, 0.2736], ["Zn", "2d", "1/3", "2/3", 0.1381], ["In", "2d", "1/3", "2/3", 0.5601], ["Ge", "2d", "1/3", "2/3", 0.3924], ["Ge", "2d", "1/3", "2/3", 0.8638]]}}, "notes_on_the_results": {"notes": ["The formation energy is relative to bcc Ba, hcp Zn, tetragonal In and diamond Ge.", "No moments survive from a start with parallel spins.", "It has no gap, as the valence and conduction bands overlap, by at least 0.31 eV."]}, "run_times": {"relaxation_and_ground_state": ["The learned potential PET-MAD, first guess at the structure, which DFT may not use (11 atoms): 13 s on 4 vCPUs (AMD EPYC).", "r²SCAN single point, 4 runs (11 atoms): from 12 s (144 k-points, light settings) to 20 s (363 k-points) on 4 vCPUs (AMD EPYC), summing to 64 s.", "r²SCAN relaxation, 2 runs (11 atoms): 12 s (225 k-points, 5 steps) and 13 s (363 k-points, 4 steps) on 16 vCPUs (AMD EPYC).", "r²SCAN single point with band energies, 2 runs (11 atoms, 225 k-points): 13 s (bands at 111 k-points) and 26 s (bands at 310 k-points) on 16 vCPUs (AMD EPYC).", "r²SCAN single point with band energies, 2 runs (11 atoms, 225 k-points, bands at 21 k-points): 19 to 21 s each on 4 vCPUs (AMD EPYC).", "Together these used 25 vCPU-minutes."]}}